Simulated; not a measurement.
{"title": "Ga(C₂H₅)₂* → GaH(C₂H₅)* + C₂H₄(g), at the two atoms of one dimer (Ge–Ga(C₂H₅)₂ and Ge–H) on otherwise H-covered Si(001)-2×1, with its top layer of Ge", "sort": "β-hydride elimination", "process": "epitaxy on Si from the vapour, or its doping, pretreatment or contamination", "equation": "Ga(C₂H₅)₂* → GaH(C₂H₅)* + C₂H₄(g)", "surface": "H-covered Si(001)-2×1, with its top layer of Ge: rows of dimers, eight to a cell. Each dangling bond bears H, except at the reacting site. The site is the two atoms of one dimer (Ge and Ge), of which the first bears Ga(C₂H₅)₂ and the second H. In the equation, * marks a group on the surface.", "series": [{"series": "β-hydride elimination, as the reaction changes (crystal: Si; face: (001)-2×1; cover of the other sites: H; site: the two atoms of one dimer; other atom's group: H; top layers: with its top layer of Ge)", "what_changes": "the reaction", "here": "Ga(C₂H₅)₂* → GaH(C₂H₅)* + C₂H₄(g), at the two atoms of one dimer (Ge–Ga(C₂H₅)₂ and Ge–H)"}, {"series": "β-hydride elimination, as the top layers change (reaction: Ga(C₂H₅)₂* → GaH(C₂H₅)* + C₂H₄(g); crystal: Si; face: (001)-2×1; cover of the other sites: H; site: the two atoms of one dimer; other atom's group: H)", "what_changes": "the top layers", "here": "with its top layer of Ge, at the two atoms of one dimer (Ge–Ga(C₂H₅)₂ and Ge–H)"}], "method": {"slab": "The slab has 7 atomic layers, and was built at the bulk's r²SCAN+rVV10 lattice constants. Its lowest two layers are held, as is the underside's ending of H. The top's reconstruction and cover were chosen, and weren't tested against others. For this record DFT relaxed all but the 64 held atoms of the slab's 174 (GaGe₁₆Si₉₆C₄H₅₇), in a periodic cell of 15.37 by 15.37 Å at 90° (2.36 nm²) that is 27.5 Å high. Any DFT that went into making the slab beforehand, as for its lattice constants, was done in our DFT code, another plane-wave PAW code.", "dft": "Plane-wave PAW DFT in VASP 6.6.1, with a cutoff of 500 eV, the single k-point (0.25, 0.25), Gaussian smearing of 0.02 eV and a dipole correction. Each gas is one molecule in a box, at the same cutoff. The PAW datasets are VASP's C_GW_new, Ga_d, Ge_d, H_GW and Si, whose projectors are applied in real space on slabs. Structures were converged on r²SCAN+rVV10's own forces, to 0.03 eV/Å unless a doubt says otherwise, by our optimiser, in which a learned potential only chooses the next point. Each energy is then a single point from a fresh start, with its total moment held at a whole number. Where a closed shell on a slab had orbitals that polarise easily, or a narrow gap, a start with opposed moments was tried too, and a triplet if that won, if the gap was narrow or, in r²SCAN+rVV10, if one atom had filled and empty levels close together. A molecule with a small gap was tried at other total moments. Other methods began from r²SCAN+rVV10's moments, and on a slab kept an open shell's total. The lowest state is given, and that search can miss a lower one. The values in HSE06-D3(BJ), rev-vdW-DF2 and RPBE are such single points on r²SCAN+rVV10's structures, and not those methods' own minima or saddles. RPBE has no dispersion term, so can put a state that dispersion binds, as it does a large adsorbed molecule, far too high. Short launches in RPBE start each run, seed its spins, and print the charges of r²SCAN+rVV10's orbitals, which they then hold still. Their energies and forces, of which VASP can warn, aren't used.", "search": "Paths were searched with the potential PET-MAD (PET-MAD-S 1.6, learned from r²SCAN without spin), with D3(BJ) added. From 2 choices of reacting atoms it relaxed 112 poses with the bonds half made, tried to climb from 16 of them to saddles, and drove the bonds from 10 other starts, and found 25 paths, repeats included. 6 of the lowest paths were then tried in DFT. The record gives one that runs downhill from the gas if there is one, and otherwise the lowest, preferring those without side reactions. Each saddle has a negative curvature in DFT, and was followed down on both sides. A lower path, or another reaction altogether, may exist.", "clusters": "A value “on a cluster” is the slab's in HSE06-D3(BJ), plus the named method's less HSE06-D3(BJ)'s on C3H11GaGe, which is cut from each structure around the reacting atoms, with H on its 4 cut bonds. A gas is its own cluster. Those runs are PySCF's, all-electron and scalar-relativistic (X2C), with density fitting and no counterpoise correction. The functionals are in x2c-TZVPPall with added diffuse functions, and the VV10 and rVV10 terms are evaluated on densities that were converged without them. CCSD(T) is on restricted Hartree–Fock orbitals in x2c-TZVPPall, with a frozen core, and without the empty natural orbitals that MP2 and HSE06 hardly fill. MP2 adds those orbitals and the step to x2c-QZVPPall with diffuse functions, without extrapolating. Whatever the cluster leaves out, such as most of a molecule's binding by dispersion, stays the hybrid's. As a test of the cut, the change from r²SCAN+rVV10 to HSE06-D3(BJ) in the barrier differs by 0.00 eV between cluster and slab, or 0% of that value. In six other cases, ωB97M-V's values on a cluster lay a mean 0.07 eV (6%) from its values on the whole slab in our DFT code, mostly binding more, and 0.19 eV (25%) for one adsorption.", "zero_point_terms": "They are harmonic, from the vibrations of 12 atoms at and around the reacting bonds, with all the others held. Each is for r²SCAN+rVV10's own states, and needn't suit a method whose value is between others. DFT's are from central differences of 0.03 Å, which soften the turning of an X–H, so that a free H₂'s or HF's reads up to about 200i cm⁻¹. "}, "known_errors": ["Too few measurements were found to check this sort of step. Against 2 barriers to ethylene's leaving from ethyl groups on Si(001), with and without Ge, with zero-point terms added and the lowest of our mechanisms for each, r²SCAN+rVV10 was off by 0.06 eV on average (3% of their mean size), and too high in 1. On the same structures the error was 0.17 eV (9%) in HSE06-D3(BJ), 0.16 eV (8%) in rev-vdW-DF2, 0.59 eV (31%) in RPBE. Both references rest on desorption peaks with an assumed prefactor, and are uncertain by about 15%. These checks, and any counts of repeated searches, are from calculations in our DFT code, another code. On our DFT code's structures for 81 cases, VASP's barriers and energies differed from that code's by a mean 0.016 eV in r²SCAN+rVV10 (1.4% of their mean size), by 0.009 eV or less in HSE06-D3(BJ) and RPBE (under 1%), and by 0.031 eV in rev-vdW-DF2 (3%). In the 38 quickest of 64 cases that were repeated whole, r²SCAN+rVV10's values differed by a median 0.013 eV (1%). But three of those searches ended with another path or site, and had values up to fourfold, or 1.5 eV, apart.", "In 94 random steps of this kind, a second search with two to four times the tries found a path more than 0.1 eV lower, or one with no barrier, in 6, where barriers averaged 1.0 eV. Six slower ones hadn't ended, and neither search can find a mechanism that wasn't among its routes.", "In our DFT code, a finer k-mesh moved barriers and reaction energies by under 0.01 eV on average (under 1%), and by 0.17 eV at most.", "Energies are electronic ones, extrapolated to no smearing, with no zero-point, thermal or entropy terms and no spin–orbit coupling. They hold for this slab and coverage, and the slab's size wasn't varied for this case."], "reacting_bonds": {"site_and_mechanism": "the group's β H atom goes to the Ga atom that bore the alkyl", "bonds_to_form": ["H171–Ga160"], "bonds_to_break": ["C169–H171", "Ga160–C168"], "bonds_free_to_break_or_stay": ["Ga160–C169"]}, "outcome": "One saddle was found on the path. The path's largest rise is from the surface before the step to the products apart.", "values": [{"quantity": "barrier", "definition": "The energy of the saddle less that of the surface before the step.", "eV": {"r²SCAN+rVV10": 1.3, "CCSD(T) on a cluster": 1.48, "HSE06-D3(BJ)": 1.45, "rev-vdW-DF2": 1.27, "RPBE": 1.36, "ωB97M-V on a cluster": 1.5}, "agreement": "The slab's 3 methods with dispersion span 0.18 eV, or 14% of r²SCAN+rVV10's value.", "zero_point_term_to_add_eV": {"r²SCAN+rVV10": -0.12}}, {"quantity": "reverse barrier", "definition": "The energy of the saddle less that of the path's end.", "eV": {"r²SCAN+rVV10": 0.43, "CCSD(T) on a cluster": 0.63, "HSE06-D3(BJ)": 0.49, "rev-vdW-DF2": 0.44, "RPBE": 0.41, "ωB97M-V on a cluster": 0.64}, "agreement": "The slab's 3 methods with dispersion span 0.06 eV, or 14% of r²SCAN+rVV10's value.", "zero_point_term_to_add_eV": {"r²SCAN+rVV10": 0.0}}, {"quantity": "largest rise", "definition": "Each method's own largest rise from one state to a later one, between the reactants and the products, among the states that it calculated. In r²SCAN+rVV10 it's from the surface before the step to the products apart.", "eV": {"r²SCAN+rVV10": 1.48, "CCSD(T) on a cluster": 1.48, "HSE06-D3(BJ)": 1.55, "rev-vdW-DF2": 1.35, "RPBE": 1.36, "ωB97M-V on a cluster": 1.5}, "agreement": "The slab's 3 methods with dispersion span 0.20 eV, or 14% of r²SCAN+rVV10's value.", "zero_point_term_to_add_eV": {"r²SCAN+rVV10": -0.19}}, {"quantity": "reaction energy", "definition": "The energy of the products apart less that of the surface before the step. It's negative where the step releases energy. The surface after was relaxed from this path's end, and may not be in its lowest form.", "eV": {"r²SCAN+rVV10": 1.48, "CCSD(T) on a cluster": 1.38, "HSE06-D3(BJ)": 1.55, "rev-vdW-DF2": 1.35, "RPBE": 0.96, "ωB97M-V on a cluster": 1.4}, "agreement": "The slab's 3 methods with dispersion agree on the sign, and span 0.20 eV, or 14% of r²SCAN+rVV10's value. RPBE, without dispersion, has the same sign as r²SCAN+rVV10.", "zero_point_term_to_add_eV": {"r²SCAN+rVV10": -0.19}}, {"quantity": "reaction energy before anything leaves", "definition": "The energy of the path's end less that of the surface before the step.", "eV": {"r²SCAN+rVV10": 0.87, "CCSD(T) on a cluster": 0.85, "HSE06-D3(BJ)": 0.97, "rev-vdW-DF2": 0.83, "RPBE": 0.95, "ωB97M-V on a cluster": 0.85}, "agreement": "The slab's 3 methods with dispersion agree on the sign, and span 0.14 eV, or 16% of r²SCAN+rVV10's value. RPBE, without dispersion, has the same sign as r²SCAN+rVV10.", "zero_point_term_to_add_eV": {"r²SCAN+rVV10": -0.12}}, {"quantity": "desorption energy of what leaves", "definition": "The energy of the products apart less that of the path's end. It includes the surface's relaxation afterwards, and no barrier to it was searched for.", "eV": {"r²SCAN+rVV10": 0.61, "CCSD(T) on a cluster": 0.53, "HSE06-D3(BJ)": 0.58, "rev-vdW-DF2": 0.52, "RPBE": 0.01, "ωB97M-V on a cluster": 0.55}, "agreement": "The slab's 3 methods with dispersion agree on the sign, and span 0.09 eV, or 15% of r²SCAN+rVV10's value.", "zero_point_term_to_add_eV": {"r²SCAN+rVV10": -0.07}}], "rate_constants": {"about": "log₁₀ of rates in s⁻¹ over one saddle at one site, by harmonic transition-state theory. Each takes its method's energies, and r²SCAN+rVV10's quantum vibrations of the atoms that the zero-point terms cover, with those under 50 cm⁻¹ raised to that. The spread is that of the methods with dispersion. It isn't the whole error, since tunnelling, other paths, anharmonic motion and the other atoms' entropy are left out. None is given where a barrier is too low for the theory, or from a molecule that the method binds by under 3kT. They haven't been checked against measurements, and aren't rates of growth or etching.", "tables": [{"of": "From the surface before the step over the saddle. The products lie above this saddle, so the whole step can be far slower.", "rates": [{"celsius": 400, "log10_per_second": {"r²SCAN+rVV10": 3.2, "CCSD(T) on a cluster": 1.9, "HSE06-D3(BJ)": 2.1, "rev-vdW-DF2": 3.5, "RPBE": 2.8, "ωB97M-V on a cluster": 1.8}, "spread_in_decades": 1.7}, {"celsius": 600, "log10_per_second": {"r²SCAN+rVV10": 5.3, "CCSD(T) on a cluster": 4.3, "HSE06-D3(BJ)": 4.4, "rev-vdW-DF2": 5.5, "RPBE": 5.0, "ωB97M-V on a cluster": 4.2}, "spread_in_decades": 1.3}, {"celsius": 800, "log10_per_second": {"r²SCAN+rVV10": 6.6, "CCSD(T) on a cluster": 5.8, "HSE06-D3(BJ)": 5.9, "rev-vdW-DF2": 6.8, "RPBE": 6.4, "ωB97M-V on a cluster": 5.7}, "spread_in_decades": 1.1}, {"celsius": 1000, "log10_per_second": {"r²SCAN+rVV10": 7.5, "CCSD(T) on a cluster": 6.8, "HSE06-D3(BJ)": 6.9, "rev-vdW-DF2": 7.7, "RPBE": 7.3, "ωB97M-V on a cluster": 6.8}, "spread_in_decades": 0.9}]}, {"of": "Backwards from the path's end over the saddle. The molecule can desorb instead, so this doesn't rank gases by how readily they react.", "rates": [{"celsius": 400, "log10_per_second": {"r²SCAN+rVV10": 8.8, "CCSD(T) on a cluster": 7.3, "HSE06-D3(BJ)": 8.4, "rev-vdW-DF2": 8.7, "RPBE": null, "ωB97M-V on a cluster": 7.2}, "spread_in_decades": 1.6}, {"celsius": 600, "log10_per_second": {"r²SCAN+rVV10": 9.5, "CCSD(T) on a cluster": 8.3, "HSE06-D3(BJ)": 9.2, "rev-vdW-DF2": 9.5, "RPBE": null, "ωB97M-V on a cluster": 8.3}, "spread_in_decades": 1.2}, {"celsius": 800, "log10_per_second": {"r²SCAN+rVV10": 10.0, "CCSD(T) on a cluster": 9.0, "HSE06-D3(BJ)": 9.7, "rev-vdW-DF2": 9.9, "RPBE": null, "ωB97M-V on a cluster": 9.0}, "spread_in_decades": 1.0}, {"celsius": 1000, "log10_per_second": {"r²SCAN+rVV10": 10.3, "CCSD(T) on a cluster": 9.5, "HSE06-D3(BJ)": 10.0, "rev-vdW-DF2": 10.2, "RPBE": null, "ωB97M-V on a cluster": 9.4}, "spread_in_decades": 0.9}]}]}, "notes": ["HSE06-D3(BJ)'s exact exchange is on VASP's coarser grid (PRECFOCK = Fast). "], "states": {"about": "All of these are r²SCAN+rVV10's, unless a key names another method. An atom's number is its place in the cell, and a bonded neighbour is any atom within about 1.3 times the sum of the covalent radii, which at a saddle can be a mere contact. Energies count from the surface before the step, with any arriving gas far away. An imaginary wavenumber is from DFT's curvature along a direction that the optimiser's model gave, so its size is roughly a lower limit. Stiff vibrations are the harmonic ones above 1300 cm⁻¹, of the atoms around the reacting bonds alone. A slab's gap and edges are those of the whole thin slab at its k-points, surface states and underside included, so they aren't the material's own. Those points omit Γ, so they can overstate even the slab's gap, and serve only to compare states. Where a molecule has no bound empty level, its LUMO is a state of its box. The dipole is the whole cell's, and is positive where its positive end is on top. Bader's charges are left out where their basins were doubtful, and on a slab with covalent bonds between like atoms, where their signs can mislead. Hirshfeld's are on another scale, and are usually several times smaller. ", "in_order": [{"state": "the surface before the step", "is": "a minimum", "energy_eV": 0.0, "lengths_Å": {"H171–Ga160": 3.13, "C169–H171": 1.09, "Ga160–C168": 1.97, "Ga160–C169": 2.97}, "bonded_neighbours_Å": {"Ga160": "C161 1.97, C168 1.97, Ge11 2.45", "C168": "H173 1.10, H174 1.10, C169 1.53, Ga160 1.97", "C169": "H171 1.09, H172 1.09, H170 1.10, C168 1.53", "H171": "C169 1.09"}, "hirshfeld_charges_e": {"Ga160": 0.39, "C168": -0.18, "C169": -0.12, "H171": 0.01}, "gap_eV": {"r²SCAN+rVV10": 2.01, "HSE06-D3(BJ)": 2.45}, "band_edges_from_the_vacuum_eV": {"r²SCAN+rVV10": {"highest_filled": -5.09, "lowest_empty": -3.07}, "HSE06-D3(BJ)": {"highest_filled": -5.31, "lowest_empty": -2.86}}, "dipole_e_Å": 0.52}, {"state": "the path's start", "is": "a minimum", "energy_eV": 0.0, "lengths_Å": {"H171–Ga160": 3.11, "C169–H171": 1.09, "Ga160–C168": 1.97, "Ga160–C169": 2.95}}, {"state": "the saddle", "is": "a saddle", "energy_eV": 1.3, "lengths_Å": {"H171–Ga160": 1.66, "C169–H171": 1.7, "Ga160–C168": 2.15, "Ga160–C169": 2.29}, "angles_deg": {"C169–H171–Ga160": 86, "C168–Ga160–H171": 84, "C169–Ga160–H171": 48}, "imaginary_wavenumber_per_cm": 710, "bonded_neighbours_Å": {"Ga160": "H171 1.66, C161 1.97, C168 2.15, C169 2.29, Ge11 2.41", "C168": "H173 1.08, H174 1.08, C169 1.41, Ga160 2.15", "C169": "H172 1.08, H170 1.08, C168 1.41, Ga160 2.29", "H171": "Ga160 1.66"}, "hirshfeld_charges_e": {"Ga160": 0.24, "C168": -0.15, "C169": -0.03, "H171": -0.07}, "gap_eV": {"r²SCAN+rVV10": 2.01, "HSE06-D3(BJ)": 2.45}, "dipole_e_Å": 0.61}, {"state": "the path's end", "is": "a minimum", "energy_eV": 0.87, "lengths_Å": {"H171–Ga160": 1.56, "C169–H171": 2.7, "Ga160–C168": 2.56, "Ga160–C169": 2.57}, "bonded_neighbours_Å": {"Ga160": "H171 1.56, C161 1.97, Ge11 2.44", "C168": "H174 1.09, H173 1.09, C169 1.34", "C169": "H172 1.08, H170 1.09, C168 1.34", "H171": "Ga160 1.56"}, "hirshfeld_charges_e": {"Ga160": 0.27, "C168": -0.06, "C169": -0.04, "H171": -0.12}, "gap_eV": {"r²SCAN+rVV10": 2.02, "HSE06-D3(BJ)": 2.45}, "dipole_e_Å": 0.66}, {"state": "the surface after the step", "is": "a minimum", "lengths_Å": {"H171–Ga160": 1.56}, "stiff_vibrations_per_cm": [1422, 1928, 2985, 3055], "bonded_neighbours_Å": {"Ga160": "H171 1.56, C161 1.96, Ge11 2.42", "H171": "Ga160 1.56"}, "hirshfeld_charges_e": {"Ga160": 0.34, "H171": -0.12}, "gap_eV": {"r²SCAN+rVV10": 2.02, "HSE06-D3(BJ)": 2.45}, "band_edges_from_the_vacuum_eV": {"r²SCAN+rVV10": {"highest_filled": -5.18, "lowest_empty": -3.17}, "HSE06-D3(BJ)": {"highest_filled": -5.4, "lowest_empty": -2.95}}, "dipole_e_Å": 0.4}, {"state": "the leaving gas", "is": "a molecule of C₂H₄", "stiff_vibrations_per_cm": [1376, 1466, 1680, 3114, 3129, 3191, 3220], "bonded_neighbours_Å": {"C168": "H173 1.08, H174 1.09, C169 1.33", "C169": "H170 1.09, H172 1.09, C168 1.33"}, "hirshfeld_charges_e": {"C168": -0.09, "C169": -0.09}, "homo_lumo_gap_eV": {"r²SCAN+rVV10": 6.22, "HSE06-D3(BJ)": 7.09}}]}, "structures": {"about": "Positions in Å of the reacting groups and the atoms that hold them, with the vacuum along +z. The slab is periodic in its plane, so two bonded atoms may be printed a cell apart. The minima and saddles are r²SCAN+rVV10's.", "the path's start": "Ge11 8.35 7.69 15.15; Ga160 7.78 7.65 17.54; C161 5.99 8.18 18.16; C168 9.25 7.14 18.74; C169 9.90 5.79 18.41; H170 9.20 4.96 18.55; H171 10.24 5.75 17.38; H172 10.77 5.59 19.05; H173 10.00 7.94 18.66; H174 8.88 7.16 19.77", "the saddle": "Ge11 8.36 7.69 15.10; Ga160 7.68 7.76 17.41; C161 5.99 8.16 18.35; C168 9.20 8.92 18.39; C169 9.47 7.61 18.83; H170 9.13 7.28 19.81; H171 8.45 6.46 18.11; H172 10.31 7.06 18.44; H173 9.86 9.36 17.65; H174 8.67 9.60 19.04", "the path's end": "Ge11 8.34 7.69 15.14; Ga160 7.71 7.38 17.48; C161 6.06 8.15 18.25; C168 9.24 9.28 18.27; C169 9.64 8.21 18.98; H170 9.17 7.94 19.92; H171 8.31 6.05 18.04; H172 10.47 7.59 18.65; H173 9.76 9.57 17.36; H174 8.45 9.93 18.62"}, "run_times": ["relaxations with the learned potential PET-MAD and D3(BJ) (174 atoms): 208 s on 8 vCPUs (AMD EPYC).", "search for the step's paths with the learned potential PET-MAD and D3(BJ) (174 atoms): 4,060 s on 16 vCPUs (AMD EPYC).", "single points of a molecule or a capped cluster in HSE06-D3(BJ), ωB97M-V, r²SCAN+rVV10, in a triple-zeta basis, in PySCF, 5 runs (6 to 16 atoms): 20 to 88 s each on 8 vCPUs (AMD EPYC).", "CCSD(T) of a molecule or a capped cluster in a triple-zeta basis, with MP2 in a quadruple-zeta one, in PySCF, 5 runs (6 to 16 atoms): 12 to 296 s each on 8 vCPUs (AMD EPYC)."]}